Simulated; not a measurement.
{"material": "amorphous SiO₂/largely crystalline HfO₂ with an oxide layer of 75% Ba and 25% Nb", "family": "dipole layers between amorphous silica and largely crystalline hafnia", "design": {"dopant": "Nb", "codopant": "Ba", "share": 75}, "added_cations_1e14_per_cm2": {"Ba": 5.44, "Nb": 1.81}, "method": "Learned potentials made this structure. NEP89 quenched the two films, and PET-MAD relaxed them, and then, with every mass set to 25 u, melted the middle of the stack at 5000 K, held it at 3200 K for 4.5 ps, cooled it to 1400 K in 9 ps and then to 100 K, and relaxed it. r²SCAN at 500 eV (PAW, Γ point, dipole correction) then relaxed it for up to 12 steps, towards 0.12 eV/Å. Atoms tagged 0 stayed where the potentials put them, and those tagged 2 moved as one body. The undoped stacks' and crystalline oxides' values were calculated beforehand in the DFT code, with the same PAW files. A threshold shift is the vacuum step of a blank, which is the same stack with a layer of HfO₂, less this stack's.", "check_against_measurements": "This method missed its check: for six elements, differences between mean shifts were 0.32 V off, where 0.25 was allowed and predicting no change gives 0.44. That supports a large change's direction, and not its size. The other quantities are unchecked. No measured shift was compared for Ba. No measured shift was compared for Nb.", "limits": "There is no silicon channel, gate metal or fixed charge, and the layer was put at the interface by hand. The potentials have no explicit long-range electrostatics. PET-MAD's energies favour large dipoles more than r²SCAN's do, so it probably exaggerates differences between layers. The slab's free faces can set its gap. The melt's height is fixed by an assumed volume for each oxide, which the added thickness mostly repeats.", "note": "This is one small glass. Its step scatters from glass to glass by 0.6 to 1.2 V, depending on the layer, so only the mean of many is a prediction. A state's shares are as the DFT code divides it among the atoms, and another division would give other shares.", "zero_of_the_shifts": "The blank only adds HfO₂ to HfO₂, which should shift nothing, yet its vacuum step lies 0.26 ± 0.05 V from that of the stack with no layer, for an unknown cause. So the zero of these shifts is unsure by about that much, and those from the blank were mostly more negative than the measured ones.", "threshold_shift_of_all_cells_V": {"mean": -1.18, "standard_error": 0.075, "cells": 127, "mean_from_the_stack_with_no_layer": -0.92}, "r2SCAN": {"vacuum_step_hafnia_less_silica_eV": -1.059, "slab_gap_eV": 3.72, "highest_filled_state_shares": {"Si": 0.04, "O": 0.91, "Hf": 0.0, "Ba": 0.05, "Nb": 0.0}, "lowest_empty_state_shares": {"Si": 0.01, "O": 0.31, "Hf": 0.02, "Ba": 0.01, "Nb": 0.65}, "threshold_shift_V": -0.45, "largest_force_left_eV_per_angstrom": 0.087, "dopants": {"Ba": {"effective_coordination_number": 4.88, "oxygen_bond_angstrom": 2.654, "share_of_its_oxygens_on_Si": 0.62, "share_of_its_oxygens_on_Hf": 0.29}, "Nb": {"effective_coordination_number": 4.14, "oxygen_bond_angstrom": 1.892, "share_of_its_oxygens_on_Si": 0.22, "share_of_its_oxygens_on_Hf": 0.33}}, "Si_O_Si_bridges": 42, "oxygens_on_one_Si": 12, "O_O_bonds": 0}, "structure_from_the_learned_potentials": {"cell_angstrom": [10.5, 10.5, 30.0], "elements": "Si O O O O O O Si O Si O O Si O Si Si O O O O O O O Si O Si Si Si O Si O O Si O Si O O O Si Si O O O O O O Si Si O O O O O O Si Si O O O O O Si Si O O O O Si O Si O Si O Hf Hf O Hf Hf Hf O O Hf Hf O O Hf Hf O Hf O O O O O O O Hf O Hf Hf O O O Hf O O O O O O Hf O O Hf O O O Hf O O O Hf O O O Hf O Hf O O O O O O O Hf Hf O Hf Hf O O O O Ba Ba O O O Ba O O Ba O O Nb Ba O Nb O O Ba O", "tags": "0001010101010001011001101010100111000001011010011110001100101100101111101222212122212212112121222111122122112211111112222221122111212121122121111111111111111111111", "positions_angstrom": [[4.192, 7.309, 6.363], [10.113, 2.678, 7.039], [5.676, 0.878, 5.241], [0.331, 4.832, 16.726], [7.445, 2.252, 6.747], [7.303, 8.25, 11.035], [2.158, 2.069, 6.518], [4.903, 9.713, 11.292], [2.629, 6.923, 6.136], [9.001, 2.448, 14.017], [1.363, 6.406, 8.464], [4.508, 5.62, 12.514], [7.486, 5.762, 8.698], [6.693, 7.176, 8.584], [5.198, 10.013, 6.06], [7.64, 9.741, 10.378], [8.448, 8.192, 6.497], [8.083, 5.674, 10.258], [9.694, 7.902, 10.448], [10.499, 6.681, 6.096], [5.989, 3.708, 5.373], [3.498, 0.09, 11.156], [1.105, 9.976, 10.083], [3.377, 1.341, 7.313], [0.36, 9.402, 12.459], [1.363, 6.176, 6.836], [9.487, 10.296, 12.843], [5.959, 2.256, 6.123], [4.981, 9.446, 12.869], [1.162, 3.162, 7.199], [6.44, 9.789, 7.081], [3.262, 6.176, 10.099], [1.689, 6.257, 10.035], [8.727, 10.447, 11.38], [8.837, 1.728, 7.344], [5.156, 6.067, 6.004], [8.263, 9.516, 8.9], [6.666, 4.734, 7.743], [5.213, 7.354, 9.201], [2.147, 3.475, 10.28], [4.788, 8.552, 5.457], [5.23, 6.063, 15.259], [5.503, 5.832, 10.001], [4.737, 2.256, 7.223], [6.206, 0.006, 10.637], [1.644, 3.34, 8.755], [6.424, 5.077, 6.149], [10.181, 3.312, 16.76], [8.81, 9.555, 14.043], [2.194, 6.495, 14.036], [7.738, 1.71, 14.608], [8.926, 6.031, 8.014], [8.643, 1.626, 8.951], [3.774, 10.405, 6.729], [1.781, 5.42, 17.312], [8.433, 7.06, 11.134], [4.245, 7.67, 7.961], [7.83, 5.786, 5.649], [4.756, 8.428, 10.305], [1.404, 4.589, 6.513], [10.09, 2.923, 15.185], [0.476, 8.75, 10.965], [8.938, 6.659, 6.504], [8.978, 0.225, 6.732], [9.938, 1.33, 13.161], [2.813, 1.052, 8.811], [3.695, 3.773, 10.676], [2.273, 0.607, 10.242], [1.689, 2.028, 10.913], [4.309, 5.299, 10.972], [8.639, 6.716, 12.654], [8.029, 9.513, 7.289], [4.189, 6.811, 20.224], [9.557, 1.537, 24.332], [4.309, 9.37, 23.231], [0.81, 7.931, 24.756], [6.058, 1.535, 24.333], [0.894, 3.05, 19.508], [9.557, 6.786, 24.331], [5.648, 6.748, 18.148], [2.559, 8.254, 22.939], [7.807, 9.373, 23.234], [2.558, 6.783, 24.328], [1.112, 9.734, 17.178], [0.805, 5.49, 24.698], [0.808, 4.12, 23.23], [9.47, 5.959, 20.498], [7.803, 5.493, 24.704], [2.658, 10.426, 20.636], [0.867, 6.879, 20.442], [7.809, 2.685, 24.758], [7.682, 5.854, 16.71], [6.058, 3.006, 22.943], [0.732, 9.784, 21.06], [7.809, 7.934, 24.759], [4.307, 7.931, 24.757], [7.806, 4.123, 23.232], [5.805, 3.502, 16.224], [7.635, 7.585, 18.144], [6.09, 10.464, 20.442], [4.245, 4.416, 21.109], [2.558, 3.003, 22.937], [4.306, 2.682, 24.757], [4.471, 8.347, 18.801], [7.803, 0.244, 24.707], [9.546, 0.284, 22.747], [7.254, 1.403, 19.789], [3.319, 0.703, 15.655], [0.81, 2.682, 24.756], [2.554, 0.279, 22.746], [2.554, 5.669, 20.663], [7.79, 9.622, 21.177], [4.315, 0.169, 19.064], [2.896, 0.093, 17.401], [8.725, 2.978, 17.398], [7.574, 6.729, 20.292], [6.352, 4.342, 18.845], [0.808, 9.37, 23.23], [9.557, 8.258, 22.943], [6.053, 0.283, 22.747], [0.805, 0.241, 24.7], [4.308, 4.121, 23.23], [2.555, 5.529, 22.745], [9.761, 2.002, 20.067], [7.686, 8.646, 16.574], [6.058, 6.783, 24.332], [6.052, 5.532, 22.745], [5.928, 5.505, 20.483], [2.159, 1.538, 19.683], [3.006, 5.08, 16.33], [4.308, 0.24, 24.702], [7.719, 4.274, 21.082], [6.059, 8.256, 22.943], [4.39, 9.496, 21.19], [9.546, 5.533, 22.746], [8.016, 3.197, 19.309], [9.424, 0.124, 20.574], [9.558, 3.007, 22.943], [2.558, 1.534, 24.33], [0.633, 8.31, 18.666], [4.308, 5.489, 24.701], [2.491, 8.904, 19.336], [9.7, 4.424, 19.311], [1.047, 4.239, 21.157], [6.822, 7.973, 14.19], [10.219, 5.608, 14.173], [0.769, 2.431, 17.553], [3.271, 3.656, 13.939], [9.514, 7.036, 18.686], [2.646, 9.112, 14.282], [9.503, 9.615, 18.9], [3.877, 8.898, 17.0], [5.188, 1.882, 14.339], [1.561, 6.995, 17.462], [1.498, 7.506, 11.044], [3.581, 5.34, 14.392], [9.34, 2.989, 10.717], [2.093, 4.741, 18.801], [5.992, 5.163, 16.835], [1.205, 4.8, 10.728], [8.818, 3.722, 13.084], [9.065, 0.202, 16.463], [6.364, 9.02, 19.097]]}, "structure_after_r2SCAN": {"cell_angstrom": [10.5, 10.5, 30.0], "elements": "Si O O O O O O Si O Si O O Si O Si Si O O O O O O O Si O Si Si Si O Si O O Si O Si O O O Si Si O O O O O O Si Si O O O O O O Si Si O O O O O Si Si O O O O Si O Si O Si O Hf Hf O Hf Hf Hf O O Hf Hf O O Hf Hf O Hf O O O O O O O Hf O Hf Hf O O O Hf O O O O O O Hf O O Hf O O O Hf O O O Hf O O O Hf O Hf O O O O O O O Hf Hf O Hf Hf O O O O Ba Ba O O O Ba O O Ba O O Nb Ba O Nb O O Ba O", "tags": "0001010101010001011001101010100111000001011010011110001100101100101111101222212122212212112121222111122122112211111112222221122111212121122121111111111111111111111", "positions_angstrom": [[4.192, 7.309, 6.363], [10.113, 2.678, 7.039], [5.676, 0.878, 5.241], [0.27, 4.554, 16.648], [7.445, 2.252, 6.747], [7.36, 8.155, 11.035], [2.158, 2.069, 6.518], [4.905, 9.66, 11.32], [2.629, 6.923, 6.136], [8.794, 2.234, 13.949], [1.363, 6.406, 8.464], [4.516, 5.514, 12.464], [7.486, 5.762, 8.698], [6.693, 7.176, 8.584], [5.198, 10.013, 6.06], [7.653, 9.66, 10.39], [8.448, 8.192, 6.497], [8.113, 5.622, 10.233], [9.758, 7.847, 10.385], [10.499, 6.681, 6.096], [5.989, 3.708, 5.373], [3.538, 0.078, 11.147], [1.159, 9.924, 10.057], [3.377, 1.341, 7.313], [0.406, 9.336, 12.43], [1.363, 6.176, 6.836], [9.498, 10.16, 12.819], [5.959, 2.256, 6.123], [4.971, 9.357, 12.889], [1.162, 3.162, 7.199], [6.44, 9.789, 7.081], [3.295, 6.1, 10.035], [1.724, 6.21, 10.026], [8.765, 10.341, 11.354], [8.837, 1.728, 7.344], [5.156, 6.067, 6.004], [8.263, 9.516, 8.9], [6.666, 4.734, 7.743], [5.213, 7.354, 9.201], [2.17, 3.427, 10.273], [4.788, 8.552, 5.457], [5.202, 5.79, 15.167], [5.538, 5.815, 9.982], [4.737, 2.256, 7.223], [6.225, -0.079, 10.671], [1.644, 3.34, 8.755], [6.424, 5.077, 6.149], [10.01, 3.086, 16.667], [8.832, 9.341, 13.976], [2.168, 6.226, 13.978], [7.598, 1.392, 14.536], [8.926, 6.031, 8.014], [8.643, 1.626, 8.951], [3.774, 10.405, 6.729], [1.758, 5.051, 17.21], [8.519, 6.993, 11.092], [4.245, 7.67, 7.961], [7.83, 5.786, 5.649], [4.742, 8.382, 10.331], [1.404, 4.589, 6.513], [9.87, 2.797, 15.085], [0.532, 8.696, 10.937], [8.938, 6.659, 6.504], [8.978, 0.225, 6.732], [9.868, 1.207, 13.151], [2.813, 1.052, 8.811], [3.735, 3.702, 10.593], [2.3, 0.577, 10.244], [1.702, 1.988, 10.913], [4.344, 5.223, 10.913], [8.785, 6.591, 12.585], [8.029, 9.513, 7.289], [4.111, 6.384, 20.037], [9.493, 1.147, 24.194], [4.245, 8.98, 23.092], [0.746, 7.541, 24.617], [5.994, 1.145, 24.194], [0.807, 2.635, 19.347], [9.493, 6.396, 24.192], [5.584, 6.428, 17.954], [2.495, 7.864, 22.8], [7.743, 8.983, 23.096], [2.494, 6.393, 24.19], [1.031, 9.36, 17.096], [0.741, 5.101, 24.559], [0.744, 3.73, 23.091], [9.385, 5.571, 20.354], [7.739, 5.103, 24.566], [2.603, 10.044, 20.505], [0.803, 6.463, 20.336], [7.745, 2.295, 24.62], [7.676, 5.514, 16.608], [5.994, 2.616, 22.804], [0.662, 9.394, 20.909], [7.745, 7.545, 24.62], [4.243, 7.542, 24.618], [7.743, 3.733, 23.094], [5.693, 3.198, 16.082], [7.593, 7.257, 18.011], [6.006, 10.084, 20.314], [4.189, 4.011, 20.978], [2.494, 2.613, 22.799], [4.242, 2.292, 24.618], [4.396, 7.985, 18.643], [7.739, -0.146, 24.568], [9.482, -0.106, 22.609], [7.161, 1.028, 19.657], [3.13, 0.502, 15.662], [0.746, 2.292, 24.618], [2.49, -0.111, 22.608], [2.485, 5.254, 20.522], [7.718, 9.24, 21.045], [4.254, -0.154, 19.01], [2.756, -0.159, 17.39], [8.556, 2.705, 17.284], [7.494, 6.354, 20.141], [6.266, 3.994, 18.717], [0.745, 8.98, 23.092], [9.493, 7.868, 22.804], [5.989, -0.107, 22.608], [0.741, -0.149, 24.561], [4.244, 3.731, 23.091], [2.491, 5.139, 22.607], [9.668, 1.607, 19.918], [7.66, 8.333, 16.456], [5.994, 6.394, 24.193], [5.988, 5.142, 22.606], [5.845, 5.132, 20.355], [2.008, 1.023, 19.33], [2.953, 4.707, 16.2], [4.244, -0.149, 24.564], [7.662, 3.907, 20.947], [5.995, 7.866, 22.805], [4.32, 9.074, 21.052], [9.482, 5.143, 22.607], [7.915, 2.82, 19.204], [9.343, -0.27, 20.441], [9.494, 2.618, 22.804], [2.494, 1.144, 24.191], [0.576, 7.934, 18.581], [4.244, 5.1, 24.563], [2.44, 8.526, 19.237], [9.645, 4.028, 19.19], [1.028, 3.774, 21.013], [6.831, 7.717, 14.075], [10.217, 5.291, 14.089], [0.573, 2.115, 17.386], [3.226, 3.424, 13.713], [9.474, 6.644, 18.557], [2.616, 8.803, 14.358], [9.398, 9.201, 18.783], [3.802, 8.66, 16.891], [5.035, 1.555, 14.261], [1.604, 6.627, 17.442], [1.56, 7.456, 11.04], [3.561, 5.07, 14.286], [9.353, 2.962, 10.718], [2.047, 4.304, 18.667], [5.972, 4.838, 16.704], [1.247, 4.76, 10.744], [8.532, 3.498, 13.016], [9.022, -0.078, 16.39], [6.283, 8.655, 18.959]]}, "run_times": ["melt and quench of 2 cells with the learned potential PET-MAD, 64 runs (163 atoms): 2,901 to 10,385 s each on 4 vCPUs (AMD EPYC, Intel Xeon).", "r²SCAN relaxation, 127 runs (163 atoms): 127 to 1,508 s each on 16 vCPUs (AMD EPYC, Intel Xeon).", "HSE06 single point, 4 runs (163 atoms): 476 to 915 s each on 16 vCPUs (AMD EPYC, Intel Xeon)."]}